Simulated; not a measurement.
{"series": "cyclo[CH(O)CHCH2CH2CHCH]* + O* → cyclo[CH(O)CHCHCH2CHCH]* + OH*, on the clean faces of conductors", "what_changes": "the face", "about": "These values are gathered from the members' own records, and the series may have further members that aren't given here. A pair of members is compared in the methods that have both. The methods disagree on it if two put it in opposite orders, each by more than any stated margin, and it's otherwise too close to tell if one is within that margin. Signs are counted likewise. A percentage is null where the mean size is within the margin. Agreement between methods doesn't show that they're right.", "quantities": [{"quantity": "the reaction's energy, in eV", "methods_and_checks": ["Plane-wave PAW DFT. rev-vdW-DF2 made the structures and vibrations, from starts that learned potentials proposed, and r²SCAN+rVV10, optB88-vdW and RPBE are single points on those structures. optB88-vdW is close kin to rev-vdW-DF2, so their agreement shows little, and RPBE has no dispersion, so it binds large fragments too weakly. A star marks what is adsorbed. Each fragment is alone in its cell on a clean face, where a film that grows is crowded and rough. Energies are electronic, with no zero-point energy unless they say so. Against 9 binding energies of H, O and small molecules on Ru, Rh and Ir, derived from measurements, the mean absolute error was 0.33 eV (29% of the mean size) in rev-vdW-DF2, 0.49 (43%) in r²SCAN+rVV10, 0.33 (29%) in optB88-vdW and 0.29 (25%) in RPBE. In rev-vdW-DF2, all of them were too strong. RPBE's error is mostly that of NH₃ and two alkanes, which it binds too weakly or not at all. In rev-vdW-DF2, 7 differences between them of over 0.2 eV (0.61 on average) were 25% off, and 100% had the right sign. So rev-vdW-DF2 missed our pass mark (0.2 eV and 25%, with differences under 50% off and 85% right in sign). Trends between faces are barely tested. No measured case had a halogen, a precursor or a large ligand, or was on Mo or a compound."], "members": [{"member": "Ir(100)", "rev-vdW-DF2": -0.58, "r²SCAN+rVV10": -0.7, "optB88-vdW": -0.52, "RPBE": -0.49}, {"member": "Rh(100)", "rev-vdW-DF2": -0.53, "r²SCAN+rVV10": -0.57, "optB88-vdW": -0.51, "RPBE": -0.54}], "agreement": {"margin": 0.05, "all methods but RPBE": {"on_each_member's_sign": {"agree": 2, "disagree": 0}, "on_each_pair's_order": {"agree": 0, "disagree": 0, "too_close_to_tell": 1}}, "all methods": {"on_each_member's_sign": {"agree": 2, "disagree": 0}, "on_each_pair's_order": {"agree": 0, "disagree": 0, "too_close_to_tell": 1}}, "r²SCAN+rVV10 against rev-vdW-DF2": {"on_each_member's_sign": {"agree": 2, "disagree": 0}, "on_each_pair's_order": {"agree": 0, "disagree": 0, "too_close_to_tell": 1}, "mean_difference": -0.08, "mean_absolute_difference_as_percent_of_the_mean_size": 14.4, "mean_absolute_difference_in_changes_between_members_as_percent_of_their_mean_size": null}, "optB88-vdW against rev-vdW-DF2": {"on_each_member's_sign": {"agree": 2, "disagree": 0}, "on_each_pair's_order": {"agree": 0, "disagree": 0, "too_close_to_tell": 1}, "mean_difference": 0.04, "mean_absolute_difference_as_percent_of_the_mean_size": 7.2, "mean_absolute_difference_in_changes_between_members_as_percent_of_their_mean_size": null}, "RPBE against rev-vdW-DF2": {"on_each_member's_sign": {"agree": 2, "disagree": 0}, "on_each_pair's_order": {"agree": 0, "disagree": 0, "too_close_to_tell": 1}, "mean_difference": 0.04, "mean_absolute_difference_as_percent_of_the_mean_size": 9.0, "mean_absolute_difference_in_changes_between_members_as_percent_of_their_mean_size": null}}}, {"quantity": "the barrier, as the rise from the reactants to the highest of them, the top and the products, in eV", "methods_and_checks": ["Plane-wave PAW DFT. rev-vdW-DF2 made the structures and vibrations, from starts that learned potentials proposed, and r²SCAN+rVV10, optB88-vdW and RPBE are single points on those structures. optB88-vdW is close kin to rev-vdW-DF2, so their agreement shows little, and RPBE has no dispersion, so it binds large fragments too weakly. A star marks what is adsorbed. Each fragment is alone in its cell on a clean face, where a film that grows is crowded and rough. Energies are electronic, with no zero-point energy unless they say so. Against 15 barriers of small molecules on Ru, Rh, Ir and NiAl, derived from measurements (three are those of functionals that match molecular beams, one of them RPBE), the mean absolute error was 0.41 eV (46% of the mean size) in rev-vdW-DF2, 0.50 (55%) in r²SCAN+rVV10, 0.35 (39%) in optB88-vdW and 0.16 (18%) in RPBE. On average rev-vdW-DF2 put the 7 from the gas 0.56 eV (77%) too low, the 5 splittings on the surface 0.29 eV (31%) too low and the 3 recombinations 0.28 eV (22%) too high. In rev-vdW-DF2, 29 differences between them of over 0.2 eV (0.87 on average) were 58% off, and 86% had the right sign. So rev-vdW-DF2 missed our pass mark (0.2 eV and 25%, with differences under 50% off and 85% right in sign). RPBE met it. Trends between faces are barely tested. No measured case had a halogen, a precursor or a large ligand, or was on Mo or a silicide."], "members": [{"member": "Ir(100)", "rev-vdW-DF2": 1.11, "r²SCAN+rVV10": 1.24, "optB88-vdW": 1.18, "RPBE": 1.16}, {"member": "Rh(100)", "note": "The minimum just after the top lies 0.25 eV below the products apart, so the way back from there is that much higher.", "r²SCAN+rVV10": 1.48, "optB88-vdW": 1.39, "RPBE": 1.29}]}]}